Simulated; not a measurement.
{"formula": "Ba2MnPd4As3", "space_group": "P-4m2", "property": "relaxed structure and formation energy", "method": {"name": "r²SCAN", "program": "dft", "known_error": "On magnetic metals in our tests, it missed measured formation enthalpies by 0.08 eV per atom and volumes by 2% on average. Its competing phases and elements may have used any of our builds. Put on one zero, their energies agreed within 0.13 meV per atom in nine of ten, but about one magnetic run in fifty ended in another state."}, "notes": ["A learned potential took the relaxation's first steps, and DFT finished it. No distortion of lower symmetry was looked for, except any that an order of spins or orbitals brings, so the crystal may be unstable against one.", "The hull is built from a list of measured and predicted phases of these elements, in the same method. Most of those were relaxed by a learned potential and then loosely by DFT, which in a few left the potential's cell as it was.", "In our tests the cohesive energies of 22 transition metals missed by 0.4 eV per atom on average, and a compound carries its elements' errors in proportion.", "The states at the Fermi level are averaged over about 0.1 eV.", "A label such as Pd1 counts that element's sites, in the structure's order.", "Our list of phases has no other structure of this formula, so none was compared.", "r²SCAN can give a metal moments that are too large, or that the real one lacks, and can choose the wrong order."], "values": {"formation_energy_eV_per_atom": -0.768, "energy_above_hull_meV_per_atom": 92, "cohesive_energy_eV_per_atom": 4.0, "band_gap_eV": 0.0, "states_at_fermi_level_per_eV_per_atom": 0.5, "unenhanced_sommerfeld_coefficient_mJ_per_K2_per_mol_of_atoms": 1.18, "density_g_per_cm3": 7.73, "volume_Å3_per_atom": 21.06, "magnetic_order": "antiferromagnetic", "kind_of_order_is_decided_in_this_method": true, "net_moment_μB_per_formula_unit": 0.0, "dimensions_of_bonding": 3, "is_polar": false, "nearest_neighbours_Å": {"Mn–Pd": 2.59, "Pd–As": 2.59, "Ba–Pd": 3.4}, "neighbours": {"Ba": "8 Pd (4 at 3.40 and 4 at 3.46 Å), 6 As (4 at 3.42 and 2 at 3.49 Å) and 2 Mn at 3.49 Å [1 more As at 3.85 Å]", "Mn": "4 Pd at 2.59 Å, 4 As at 3.18 Å and 4 Ba at 3.49 Å", "Pd1 and Pd2": "4 As at 2.59 Å, 4 Pd at 3.18 Å and 4 Ba at 3.40 Å [PdAs₄ tetrahedron, angles 104 to 120°]", "Pd3": "2 Mn at 2.59 Å, 3 As (2 at 2.59 and 1 at 2.63 Å) and 4 Ba at 3.46 Å", "As1": "4 Pd at 2.59 Å, 4 Mn at 3.18 Å and 4 Ba at 3.49 Å", "As2": "5 Pd (4 at 2.59 and 1 at 2.63 Å) and 4 Ba at 3.42 Å"}, "lowest_mixture_of_other_formulas": [{"formula": "Ba3Pd4As4", "space_group": "Pmmm", "share_of_atoms": 0.642, "formation_energy_eV_per_atom": -0.976, "structure_is_by_analogy": true}, {"formula": "MnPd", "space_group": "P4/mmm", "share_of_atoms": 0.167, "formation_energy_eV_per_atom": -0.544, "structure_is_from": "the Materials Project"}, {"formula": "BaPd5As3", "space_group": "Cmcm", "share_of_atoms": 0.15, "formation_energy_eV_per_atom": -0.675, "structure_is_from": "Alexandria"}, {"formula": "BaMn2As2", "space_group": "I4/mmm", "share_of_atoms": 0.042, "formation_energy_eV_per_atom": -0.992, "structure_is_from": "the Materials Project"}], "energy_above_that_mixture_meV_per_atom": 92}, "structure": {"cell": {"a": 4.492, "c": 10.441}, "sites": [["Ba", "2g", 0, 0.5, 0.2552], ["Mn", "1a", 0, 0, 0], ["Pd", "1c", 0.5, 0.5, 0.5], ["Pd", "1d", 0, 0, 0.5], ["Pd", "2g", 0, 0.5, 0.8763], ["As", "1b", 0.5, 0.5, 0], ["As", "2g", 0, 0.5, 0.6241]], "relaxed_in": "r²SCAN", "before_relaxation": {"source": "a calculated one from the Alexandria database", "space_group": "P-4m2", "cell": {"a": 4.509, "c": 10.549}, "sites": [["Ba", "2g", 0, 0.5, 0.2537], ["Mn", "1a", 0, 0, 0], ["Pd", "1c", 0.5, 0.5, 0.5], ["Pd", "1d", 0, 0, 0.5], ["Pd", "2g", 0, 0.5, 0.8737], ["As", "1b", 0.5, 0.5, 0], ["As", "2g", 0, 0.5, 0.6254]]}}, "notes_on_the_results": {"notes": ["Through its 6 As, Ba shares faces with 2 Ba, edges with 2 Ba, 2 Mn and 9 Pd, and corners with 8 Ba (Ba–As–Ba 126 to 137°), 4 Mn and 10 Pd. Through its 4 As, Mn shares edges with 4 Ba, 4 Mn and 4 Pd, and corners with 8 Ba, 4 Mn (Mn–As–Mn 180°) and 8 Pd. Through their 4 As, Pd1 and Pd2 each share edges with 4 Ba and 4 Pd, and corners with 8 Ba and 8 Pd (Pd–As–Pd 120°). Through its 3 As, Pd3 shares edges with 5 Ba and 2 Mn, and corners with 2 Ba, 4 Mn and 10 Pd (Pd–As–Pd 104 to 120°).", "The formation energy is relative to bcc Ba, antiferromagnetic δ-Mn (lower in r²SCAN than its usual form), fcc Pd (ferromagnetic in r²SCAN, unlike the real metal; the moments lower that metal by about 10 meV per Pd atom) and black As (not its usual form)."]}, "run_times": {"relaxation_and_ground_state": ["The learned potential PET-OMat, first guess at the structure, which DFT may not use (10 atoms): 9 s on 4 vCPUs (Intel Xeon).", "r²SCAN single point, 2 runs (10 atoms, spin-polarised): 31 s (75 k-points) and 67 s (256 k-points, light settings) on 4 vCPUs (Intel Xeon).", "r²SCAN single point, 7 runs (spin-polarised): from 27 s to 65 s (both of those: 20 atoms, 128 k-points, light settings) on 16 vCPUs, summing to 4.8 min.", "r²SCAN relaxation, 3 runs (spin-polarised): from 28 s (10 atoms, 196 k-points, 5 steps) to 89 s (20 atoms, 243 k-points, 4 steps) on 16 vCPUs, summing to 2.5 min.", "r²SCAN single point with band energies (20 atoms, 243 k-points, bands at 60 k-points, spin-polarised): 85 s on 16 vCPUs (Intel Xeon).", "Together these used 2.5 vCPU-hours."]}}